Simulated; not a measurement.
{"formula": "La2Zr3Si4", "space_group": "P2_1/c", "property": "electric field gradients and quadrupole couplings", "method": {"name": "r²SCAN", "program": "dft", "known_error": "In our tests on 74 crystals, none a known magnet or with a U, 83 quadrupole couplings lay typically 10% from the measured ones, but small ones can be far off, and in four salts with nearly degenerate d orbitals Fe's Mössbauer splittings were mostly 1.6 to 3 times too large."}, "notes": ["The gradients are for atoms at rest. Vzz is the tensor's principal value of largest size. A coupling is the size of eQVzz/h, for the isotope's tabulated quadrupole moment Q (Stone, IAEA, INDC(NDS)-0833, 2021). A site's number counts its element's sites in the structure's order.", "The gradients are those of the magnetic state, whose order, uneven filling of the orbitals or slight distortion can give a site a gradient or an asymmetry that the structure's symmetry forbids. Where it makes a site's atoms differ, the largest is given. An NQR line leaves out the hyperfine field of that order, which would split it."], "caution": "Some of these results are doubtful; see the notes after them.", "values": {"sites": {"La": {"Vzz_1e21_V_per_m2": 12.4, "asymmetry": 0.4, "Vzz_axis": "towards a neighbouring Si", "isotope": "139La", "quadrupole_coupling_size_MHz": 61.8, "highest_NQR_line_MHz": 13.0}, "Zr1": {"Vzz_1e21_V_per_m2": 5.75, "asymmetry": 0.11, "isotope": "91Zr", "quadrupole_coupling_size_MHz": 24.5, "highest_NQR_line_MHz": 7.33}, "Zr2": {"Vzz_1e21_V_per_m2": 2.53, "asymmetry": 0.89, "isotope": "91Zr", "quadrupole_coupling_size_MHz": 10.8, "highest_NQR_line_MHz": 2.9}, "Si1": {"Vzz_1e21_V_per_m2": 2.94, "asymmetry": 0.26}, "Si2": {"Vzz_1e21_V_per_m2": 2.77, "asymmetry": 0.43}}}, "structure": {"cell": {"a": 7.506, "b": 7.521, "c": 7.305, "beta": 108.26}, "sites": [["La", "4e", 0.3122, 0.1677, 0.4282], ["Zr", "2a", 0, 0, 0], ["Zr", "4e", 0.2426, 0.6762, 0.2485], ["Si", "4e", 0.0034, 0.1228, 0.6288], ["Si", "4e", 0.4143, 0.5375, 0.6206]], "relaxed_in": "r²SCAN", "starting_structure": "a guess, made by putting other elements into a known structure and scaling its cell"}, "ground_state": {"method": "r²SCAN", "program": "dft", "energy_above_hull_meV_per_atom": 21, "magnetic_order": "ferromagnetic", "kind_of_order_is_decided_in_this_method": false}, "notes_on_the_results": {"notes": ["At Zr1, Zr2, Si1 and Si2, a coarser mesh of k-points may change the gradient by up to a quarter, or by 0.04 × 10²¹ V/m² where it is small.", "Where the asymmetry is near 1, Vzz's sign and axis say little.", "The remaining notes are on the crystal's structure and ground state.", "The magnetic order is undecided, since the lowest states are too close to rank with confidence. DFT often gives a metal weak moments that the real one lacks, so this one's may not be real."]}, "run_times": {"this_property": ["r²SCAN single point with electric field gradients, 2 runs (18 atoms, spin-polarised): 78 s (240 k-points) and 2.2 min (504 k-points) on 16 vCPUs (AMD EPYC)."]}}